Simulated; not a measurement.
{"series": "Core levels of the products of the adsorption of HF on bare silicides and aluminides", "what_changes": "the compound", "about": "These values are gathered from the members' own records, and the series may have further members that aren't given here. A pair of members is compared in the methods that have both. The methods disagree on it if two put it in opposite orders, each by more than any stated margin, and it's otherwise too close to tell if one is within that margin. Signs are counted likewise. A percentage is null where the mean size is within the margin. Agreement between methods doesn't show that they're right.", "quantities": [{"quantity": "F 1s binding energy from the Fermi level, in eV", "methods_and_checks": ["Plane-wave PAW DFT in VASP 6.6.1, as the difference of total energies with and without a core hole, corrected on a surface for the hole's periodic images. Each functional takes the same structure, which r²SCAN+rVV10 in our DFT code relaxed, mostly from a learned potential's proposal. Each element's binding energies are tied to one measured line, so the functionals' agreement on their size shows little, and it's their changes between members that test them. The runs have a frozen core, and on our test molecules r²SCAN's 2p shifts of Al, Si, P and S were on average 6 to 7% larger than all-electron PySCF's, by up to 0.6 eV, and some metals' were off by as large a share or more. A small shift whose initial- and final-state parts nearly cancel can be off by a larger one. A member with unlike atoms of an element gives the sort that its note names. Unless the quantity names an element, that atom can be of another element from one member to the next, as the one that binds comes first. Outside metals each face has its own zero, its vacuum level, so a change of binding energy between faces includes that of their potentials, and spectra wouldn't show it as it stands. Members can differ in their site and coverage, and their own records have the known errors."], "members": [{"member": "bare NiSi(010), in the setting Pnma, whose b is the shortest axis", "note": "1s of F, bonded to Si of the surface; its sort is unchecked against measurements", "r²SCAN": 685.06, "RPBE": 685.0, "PBEsol": 685.07}, {"member": "bare RuAl(110)", "note": "1s of F, bonded to Al and Ru of the surface; its sort is unchecked against measurements", "r²SCAN": 684.25, "RPBE": 684.19, "PBEsol": 684.3}], "agreement": {"margin": 0.1, "all methods": {"on_each_member's_sign": {"agree": 2, "disagree": 0}, "on_each_pair's_order": {"agree": 1, "disagree": 0}}, "RPBE against r²SCAN": {"on_each_member's_sign": {"agree": 2, "disagree": 0}, "on_each_pair's_order": {"agree": 1, "disagree": 0}, "mean_difference": -0.06, "mean_absolute_difference_as_percent_of_the_mean_size": 0.0, "mean_absolute_difference_in_changes_between_members_as_percent_of_their_mean_size": 0.0}, "PBEsol against r²SCAN": {"on_each_member's_sign": {"agree": 2, "disagree": 0}, "on_each_pair's_order": {"agree": 1, "disagree": 0}, "mean_difference": 0.03, "mean_absolute_difference_as_percent_of_the_mean_size": 0.0, "mean_absolute_difference_in_changes_between_members_as_percent_of_their_mean_size": 4.9}}}, {"quantity": "shift from free HF's F bonded to H, in eV", "methods_and_checks": ["Plane-wave PAW DFT in VASP 6.6.1, as the difference of total energies with and without a core hole, corrected on a surface for the hole's periodic images. Each functional takes the same structure, which r²SCAN+rVV10 in our DFT code relaxed, mostly from a learned potential's proposal. Each element's binding energies are tied to one measured line, so the functionals' agreement on their size shows little, and it's their changes between members that test them. The runs have a frozen core, and on our test molecules r²SCAN's 2p shifts of Al, Si, P and S were on average 6 to 7% larger than all-electron PySCF's, by up to 0.6 eV, and some metals' were off by as large a share or more. A small shift whose initial- and final-state parts nearly cancel can be off by a larger one. A member with unlike atoms of an element gives the sort that its note names. Unless the quantity names an element, that atom can be of another element from one member to the next, as the one that binds comes first. Outside metals each face has its own zero, its vacuum level, so a change of binding energy between faces includes that of their potentials, and spectra wouldn't show it as it stands. Members can differ in their site and coverage, and their own records have the known errors."], "members": [{"member": "bare NiSi(010), in the setting Pnma, whose b is the shortest axis", "note": "1s of F, bonded to Si of the surface; counted from free HF's F bonded to H; its sort is unchecked against measurements", "r²SCAN": -4.53, "RPBE": -4.77, "PBEsol": -4.51}, {"member": "bare RuAl(110)", "note": "1s of F, bonded to Al and Ru of the surface; counted from free HF's F bonded to H; its sort is unchecked against measurements", "r²SCAN": -5.31, "RPBE": -5.54, "PBEsol": -5.22}], "agreement": {"margin": 0.1, "all methods": {"on_each_member's_sign": {"agree": 2, "disagree": 0}, "on_each_pair's_order": {"agree": 1, "disagree": 0}}, "RPBE against r²SCAN": {"on_each_member's_sign": {"agree": 2, "disagree": 0}, "on_each_pair's_order": {"agree": 1, "disagree": 0}, "mean_difference": -0.235, "mean_absolute_difference_as_percent_of_the_mean_size": 4.8, "mean_absolute_difference_in_changes_between_members_as_percent_of_their_mean_size": 1.3}, "PBEsol against r²SCAN": {"on_each_member's_sign": {"agree": 2, "disagree": 0}, "on_each_pair's_order": {"agree": 1, "disagree": 0}, "mean_difference": 0.055, "mean_absolute_difference_as_percent_of_the_mean_size": 1.1, "mean_absolute_difference_in_changes_between_members_as_percent_of_their_mean_size": 9.0}}}, {"quantity": "shift from the substrate's own line, of a surface atom that the species has changed, in eV", "methods_and_checks": ["Plane-wave PAW DFT in VASP 6.6.1, as the difference of total energies with and without a core hole, corrected on a surface for the hole's periodic images. Each functional takes the same structure, which r²SCAN+rVV10 in our DFT code relaxed, mostly from a learned potential's proposal. Each element's binding energies are tied to one measured line, so the functionals' agreement on their size shows little, and it's their changes between members that test them. The runs have a frozen core, and on our test molecules r²SCAN's 2p shifts of Al, Si, P and S were on average 6 to 7% larger than all-electron PySCF's, by up to 0.6 eV, and some metals' were off by as large a share or more. A small shift whose initial- and final-state parts nearly cancel can be off by a larger one. A member with unlike atoms of an element gives the sort that its note names. Unless the quantity names an element, that atom can be of another element from one member to the next, as the one that binds comes first. Outside metals each face has its own zero, its vacuum level, so a change of binding energy between faces includes that of their potentials, and spectra wouldn't show it as it stands. Members can differ in their site and coverage, and their own records have the known errors."], "members": [{"member": "bare NiSi(010), in the setting Pnma, whose b is the shortest axis", "note": "2p3/2 of surface Si bonded to 4 Ni and Si, and to F of the species; its sort is unchecked against measurements", "r²SCAN": 0.49, "RPBE": 0.43, "PBEsol": 0.43}, {"member": "bare RuAl(110)", "note": "3d5/2 of surface Ru bonded to 6 Al and 4 Ru, and to F of the species; its sort is unchecked against measurements", "r²SCAN": -0.16, "RPBE": -0.16, "PBEsol": -0.14}], "agreement": {"margin": 0.1, "all methods": {"on_each_member's_sign": {"agree": 2, "disagree": 0}, "on_each_pair's_order": {"agree": 1, "disagree": 0}}, "RPBE against r²SCAN": {"on_each_member's_sign": {"agree": 2, "disagree": 0}, "on_each_pair's_order": {"agree": 1, "disagree": 0}, "mean_difference": -0.03, "mean_absolute_difference_as_percent_of_the_mean_size": 9.2, "mean_absolute_difference_in_changes_between_members_as_percent_of_their_mean_size": 9.2}, "PBEsol against r²SCAN": {"on_each_member's_sign": {"agree": 2, "disagree": 0}, "on_each_pair's_order": {"agree": 1, "disagree": 0}, "mean_difference": -0.02, "mean_absolute_difference_as_percent_of_the_mean_size": 12.3, "mean_absolute_difference_in_changes_between_members_as_percent_of_their_mean_size": 12.3}}}]}